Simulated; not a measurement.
{"formula": "ZnS", "space_group": "P3m1", "property": "relaxed structure and formation energy", "method": {"name": "r²SCAN", "program": "dft", "known_error": "On compounds other than oxides and halides in our tests, it missed measured formation enthalpies by 0.06 eV per atom and volumes by 1.6% on average. Its competing phases and elements may have used any of our builds. Put on one zero, their energies agreed within 0.13 meV per atom in nine of ten, but about one magnetic run in fifty ended in another state."}, "notes": ["A learned potential took the relaxation's first steps, and DFT finished it. No distortion of lower symmetry was looked for, except any that an order of spins or orbitals brings, so the crystal may be unstable against one.", "The hull is built from a list of measured and predicted phases of these elements, in the same method. Most of those were relaxed by a learned potential and then loosely by DFT, which in a few left the potential's cell as it was.", "A label such as Zn1 counts that element's sites, in the structure's order.", "The formation energy is relative to hcp Zn and orthorhombic S₈.", "The gap in r²SCAN is typically 20 to 30% too narrow, by our tests."], "structure": {"cell": {"a": 3.811, "c": 68.496}, "sites": [["Zn", "1a", 0, 0, 0], ["Zn", "1a", 0, 0, 0.091], ["Zn", "1a", 0, 0, 0.2273], ["Zn", "1a", 0, 0, 0.3637], ["Zn", "1a", 0, 0, 0.4547], ["Zn", "1a", 0, 0, 0.591], ["Zn", "1a", 0, 0, 0.7273], ["Zn", "1a", 0, 0, 0.8637], ["Zn", "1b", "1/3", "2/3", 0.0455], ["Zn", "1b", "1/3", "2/3", 0.1818], ["Zn", "1b", "1/3", "2/3", 0.2728], ["Zn", "1b", "1/3", "2/3", 0.4092], ["Zn", "1b", "1/3", "2/3", 0.5455], ["Zn", "1b", "1/3", "2/3", 0.6818], ["Zn", "1b", "1/3", "2/3", 0.7728], ["Zn", "1b", "1/3", "2/3", 0.9091], ["Zn", "1c", "2/3", "1/3", 0.1364], ["Zn", "1c", "2/3", "1/3", 0.3183], ["Zn", "1c", "2/3", "1/3", 0.5001], ["Zn", "1c", "2/3", "1/3", 0.6364], ["Zn", "1c", "2/3", "1/3", 0.8183], ["Zn", "1c", "2/3", "1/3", 0.9546], ["S", "1a", 0, 0, 0.0341], ["S", "1a", 0, 0, 0.1251], ["S", "1a", 0, 0, 0.2615], ["S", "1a", 0, 0, 0.3978], ["S", "1a", 0, 0, 0.4887], ["S", "1a", 0, 0, 0.625], ["S", "1a", 0, 0, 0.7615], ["S", "1a", 0, 0, 0.8978], ["S", "1b", "1/3", "2/3", 0.0796], ["S", "1b", "1/3", "2/3", 0.2159], ["S", "1b", "1/3", "2/3", 0.3069], ["S", "1b", "1/3", "2/3", 0.4433], ["S", "1b", "1/3", "2/3", 0.5796], ["S", "1b", "1/3", "2/3", 0.7159], ["S", "1b", "1/3", "2/3", 0.8069], ["S", "1b", "1/3", "2/3", 0.9432], ["S", "1c", "2/3", "1/3", 0.1705], ["S", "1c", "2/3", "1/3", 0.3523], ["S", "1c", "2/3", "1/3", 0.5342], ["S", "1c", "2/3", "1/3", 0.6705], ["S", "1c", "2/3", "1/3", 0.8524], ["S", "1c", "2/3", "1/3", 0.9886]], "relaxed_in": "r²SCAN", "before_relaxation": {"source": "a calculated one from the Materials Project", "space_group": "P3m1", "cell": {"a": 3.81, "c": 68.488}, "sites": [["Zn", "1a", 0, 0, 0], ["Zn", "1a", 0, 0, 0.091], ["Zn", "1a", 0, 0, 0.2273], ["Zn", "1a", 0, 0, 0.3636], ["Zn", "1a", 0, 0, 0.4546], ["Zn", "1a", 0, 0, 0.591], ["Zn", "1a", 0, 0, 0.7273], ["Zn", "1a", 0, 0, 0.8637], ["Zn", "1b", "1/3", "2/3", 0.0454], ["Zn", "1b", "1/3", "2/3", 0.1817], ["Zn", "1b", "1/3", "2/3", 0.2728], ["Zn", "1b", "1/3", "2/3", 0.4091], ["Zn", "1b", "1/3", "2/3", 0.5455], ["Zn", "1b", "1/3", "2/3", 0.6817], ["Zn", "1b", "1/3", "2/3", 0.7728], ["Zn", "1b", "1/3", "2/3", 0.9091], ["Zn", "1c", "2/3", "1/3", 0.1363], ["Zn", "1c", "2/3", "1/3", 0.3183], ["Zn", "1c", "2/3", "1/3", 0.5], ["Zn", "1c", "2/3", "1/3", 0.6363], ["Zn", "1c", "2/3", "1/3", 0.8183], ["Zn", "1c", "2/3", "1/3", 0.9546], ["S", "1a", 0, 0, 0.034], ["S", "1a", 0, 0, 0.125], ["S", "1a", 0, 0, 0.2614], ["S", "1a", 0, 0, 0.3977], ["S", "1a", 0, 0, 0.4887], ["S", "1a", 0, 0, 0.625], ["S", "1a", 0, 0, 0.7614], ["S", "1a", 0, 0, 0.8977], ["S", "1b", "1/3", "2/3", 0.0796], ["S", "1b", "1/3", "2/3", 0.2158], ["S", "1b", "1/3", "2/3", 0.3069], ["S", "1b", "1/3", "2/3", 0.4432], ["S", "1b", "1/3", "2/3", 0.5796], ["S", "1b", "1/3", "2/3", 0.7158], ["S", "1b", "1/3", "2/3", 0.8069], ["S", "1b", "1/3", "2/3", 0.9432], ["S", "1c", "2/3", "1/3", 0.1704], ["S", "1c", "2/3", "1/3", 0.3523], ["S", "1c", "2/3", "1/3", 0.5341], ["S", "1c", "2/3", "1/3", 0.6704], ["S", "1c", "2/3", "1/3", 0.8523], ["S", "1c", "2/3", "1/3", 0.9886]]}}, "values": {"formation_energy_eV_per_atom": -0.981, "energy_above_hull_meV_per_atom": 0, "cohesive_energy_eV_per_atom": 3.19, "band_gap_eV": 2.71, "gap_is_direct": true, "least_direct_gap_eV": 2.71, "density_g_per_cm3": 4.13, "volume_Å3_per_atom": 19.58, "magnetic_order": "none", "dimensions_of_bonding": 3, "is_polar": true, "nearest_neighbours_Å": {"Zn–S": 2.33}, "neighbours": {"Zn1, Zn2, Zn3, Zn4, Zn5, Zn6, Zn7, Zn8, Zn9, Zn10, Zn11, Zn12, Zn13, Zn14, Zn15, Zn16, Zn17, Zn18, Zn19, Zn20, Zn21 and Zn22": "4 S at 2.33 to 2.34 Å [ZnS₄ tetrahedron]", "S1, S2, S3, S4, S5, S6, S7, S8, S9, S10, S11, S12, S13, S14, S15, S16, S17, S18, S19, S20, S21 and S22": "4 Zn at 2.33 to 2.34 Å"}, "shortest_distances_of_other_pairs_Å": {"Zn–Zn": 3.81}, "lowest_mixture_of_other_formulas": [{"formula": "ZnS2", "space_group": "Pa-3", "share_of_atoms": 0.75, "formation_energy_eV_per_atom": -0.51, "structure_is_from": "the Materials Project"}, {"formula": "Zn", "share_of_atoms": 0.25}], "energy_above_that_mixture_meV_per_atom": -599}, "measured": ["Measured on ZnS (cubic, F-43m): band gap 3.67 eV (298 K).", "Measured on ZnS (zinc-blende, F-43m): band gap 3.67 eV (298 K, direct, optical absorption).", "Measured on ZnS (β, zincblende, F-43m): band gap 3.84 eV.", "Measured on ZnS (β, F-43m): band gap 3.54 eV (300 K).", "Measured on ZnS (phase not stated): band gap 3.8 eV (n-type).", "Measured on ZnS (zinc blende, F-43m): band gap 3.7 eV.", "Measured on ZnS (phase not stated): cohesive energy 3.16 eV per atom.", "Measured on ZnS (phase not stated): cohesive energy 3.18 eV per atom (bulk 3D crystal).", "Measured on ZnS (β, F-43m): cohesive energy 3.17 eV per atom (298 K).", "Measured on ZnS (wurtzite, P63mc): density 4.0859 g/cm³ (298 K, X-ray diffraction).", "Measured on ZnS (phase not stated): density 4.09 g/cm³ (300 K).", "Measured on ZnS (β, hexagonal 6mm, P63mc): density 4.1 g/cm³ (single crystal).", "Measured on ZnS (sphalerite, F-43m): formation enthalpy -205.98 kJ/mol, or -1.0674 eV/atom (298.15 K).", "Measured on ZnS (β, F-43m): formation enthalpy -203 kJ/mol.", "Measured on ZnS (phase not stated): formation enthalpy -1.068 eV/atom (298 K).", "Measured on ZnS (16-layer polytype, P63mc): volume 19.78 Å³/atom (diffraction).", "Measured on ZnS (8-layer polytype, P63mc): volume 19.71 Å³/atom (diffraction).", "Measured on ZnS (10-layer polytype, P63mc): volume 19.76 Å³/atom (diffraction)."], "notes_on_the_results": {"notes": ["Through its 4 S, each Zn shares corners with 12 Zn (Zn–S–Zn 109 to 110°).", "Another structure of this formula, a measured one (COD 9000107) in space group F-43m, lies 1 meV per atom below the crystal, which counts as a tie, and has nearly the same volume.", "No moments survive from a start with parallel spins.", "The band gap is direct, at Γ."]}, "run_times": {"relaxation_and_ground_state": ["The learned potential PET-MAD, first guess at the structure, which DFT may not use (44 atoms): 15 s on 4 vCPUs (AMD EPYC).", "r²SCAN single point, 2 runs (44 atoms): 15 s (36 k-points, spin-polarised) and 35 s (100 k-points) on 16 vCPUs.", "r²SCAN relaxation (44 atoms, 36 k-points, 3 steps): 13 s on 16 vCPUs (AMD EPYC).", "r²SCAN single point with band energies, 2 runs (44 atoms, 36 k-points): 46 s (bands at 8 k-points) and 69 s (bands at 28 k-points) on 16 vCPUs (Intel Xeon).", "Together these used 48 vCPU-minutes."]}}